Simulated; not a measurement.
{"formula": "MnAlSi", "space_group": "I4mm", "property": "point defect", "of": {"defect": "Sb on Si's site"}, "method": {"name": "r²SCAN supercell at one k-point, searched from several starting structures in PBEsol, corrected for its size, and set against HSE06's band edges", "program": "VASP 6.6.1, with our DFT code for the band edges and the permittivity, and pydefect 0.10.1 for the correction", "known_error": "Twenty donors' levels were 0.15 eV from measured ones on average, but the seven deeper than 0.1 eV were 0.4 off and the worst 1.4; formation energies were 0.5 eV off for Schottky and Frenkel pairs, nearly all in halides, and a like calculation of neutral oxygen vacancies was 0.8 eV off."}, "notes": ["Charges from +1 to −1 were calculated, in a supercell of 60 atoms whose images lie 9.5 Å apart. There, at one mean-value k-point, away from Γ, VASP relaxed ten defect structures with PBEsol, and then, with r²SCAN, the best at each charge that the defect held. A relaxation stops, often at its first step in the second functional, once it is predicted to gain under 4 meV more in the first or 8 meV in the second, and that gain is counted. One that runs out of steps may have up to 50 meV left. The size correction (after Kumagai and Oba) uses a static permittivity of 37 to 43 by axis.", "The remaining notes are on the crystal's structure and ground state.", "In an intermetallic compound, boride, carbide or silicide of a transition metal, the gap in r²SCAN can be too wide as well as too narrow."], "caution": "Some of these results are doubtful; see the notes after them.", "values": {"host_band_gap_eV": 2.04, "stable_charges": [1, 0], "further_charges_may_be_stable": true, "transition_levels": [{"charges": "+1/0", "above_valence_band_eV": 1.48, "below_conduction_band_eV": 0.56}], "formation_energy_with_fermi_level_at_valence_band_top_eV": {"+1": 1.46, "0": 2.94, "-1": 5.74}, "formation_energy_with_fermi_level_in_mid_gap_eV": 2.48, "growth_for_these_energies": {"favours_the_defect": "most", "chemical_potentials_from_elements_at_0_K_eV": {"Sb": -0.37, "Si": -0.22}, "in_equilibrium_with": ["solid MnAl from the Materials Project", "solid AlSb from the Materials Project", "solid Mn₅Si₃ from the Materials Project"]}, "unpaired_electrons": {"+1": 0, "0": 1}, "capture_of_a_carrier": {"charge_before": 0, "captures": "hole", "zero_phonon_line_eV": 1.48, "relaxation_energy_eV": 0.17, "mean_phonon_energy_meV": 41, "huang_rhys_factor": 4.1, "classical_barrier_to_nonradiative_capture_eV": 2.52, "emission_peak_if_radiative_eV": 1.31, "emission_width_at_300_K_eV": 0.24}}, "structure": {"cell": {"a": 2.998, "c": 7.925}, "sites": [["Mn", "2a", 0, 0, 0], ["Al", "2a", 0, 0, 0.3272], ["Si", "2a", 0, 0, 0.6419]], "relaxed_in": "r²SCAN", "starting_structure": "a calculated one from the Alexandria database"}, "ground_state": {"method": "r²SCAN", "program": "our DFT code", "energy_above_hull_meV_per_atom": 30, "magnetic_order": "none"}, "notes_on_the_results": {"notes": ["Aligned by the mean electrostatic potential, HSE06's valence-band top lies 0.72 eV below r²SCAN's, and its conduction-band bottom 0.46 eV above r²SCAN's, whose gap is 0.87 eV with the supercell's settings. Unless it is said below, a deep level stays put while those edges move, so its depth changes by that edge's shift.", "At a charge of +1, it has 5 Mn at 2.51 to 2.70 Å, 5 Al at 2.65 Å and 4 Si at 3.03 Å, where Si had 5 Mn at 2.40 to 2.84 Å, 5 Al at 2.49 to 2.58 Å and 4 Si at 3.00 Å. At a charge of 0, with one unpaired electron and 64% of the atoms' spin on two Mn, it has 5 Mn at 2.51 to 2.72 Å, 5 Al at 2.63 to 2.68 Å and 4 Si at 2.98 to 3.06 Å, where Si had 5 Mn at 2.40 to 2.84 Å, 5 Al at 2.49 to 2.58 Å and 4 Si at 3.00 Å.", "At a charge of 0 the defect can capture a hole from the valence-band top, which frees 1.48 eV. The atoms then move, by 0.9 amu^½ Å in mass-weighted distance, and give 0.17 eV to phonons, so the emission peaks at 1.31 eV. Of that relaxation, 0.06 eV is the correction for the cell's size, mostly for the ions' polarisation beyond it. The motion and its forces are only those within the cell. By the forces that set off that motion, the phonons' mean energy is 41 meV, and so the Huang–Rhys factor is 4.1. That makes the band 0.20 eV wide at half its height in the cold, and 0.24 eV at 300 K. The two states' parabolas cross 2.5 eV up, which is the classical barrier to capture without light. Any error in HSE06's gap passes into these energies. Stiff modes rule the phonons' mean energy, so the Huang–Rhys factor is a lower bound. In our tests in GaN, this method's emission peaks were 0.15 to 0.9 eV too low.", "At a charge of −1 the extra electrons spread widely from each of the search's usual starting structures that settled in PBEsol, whose conduction band lies too low. So four distorted starting structures were relaxed again at a k-point where that band lies 0.06 eV higher. None gave a settled structure with those electrons localised in the gap. A DX centre isn't ruled out.", "At a charge of −1, where it isn't stable, the last carriers may be the band's own, which only so small a cell holds near the defect. Only the nearest neighbours are listed, so longer bonds may be left out.", "The remaining notes are on the crystal's structure and ground state.", "The crystal lies 30 meV per atom above another structure of this formula, one from our own calculations in space group P4/nmm."]}, "run_times": {"this_property": ["Our DFT code, r²SCAN single point (3 atoms, 243 k-points): 5 s on 4 vCPUs (AMD EPYC).", "Our DFT code, HSE06 single point with band energies (3 atoms, 512 k-points, bands at 5 k-points): 7.5 min on 16 vCPUs (AMD EPYC).", "Our DFT code, r²SCAN single point with band energies (3 atoms, 512 k-points, bands at 4 k-points): 5 s on 4 vCPUs (AMD EPYC).", "Our DFT code, r²SCAN DFPT Γ-point phonons, permittivity and Born charges with their ground state (3 atoms, 800 k-points, further k-points of its own for the field's response): 6 s on 16 vCPUs (AMD EPYC).", "pydefect, finite-size charge corrections, 12 runs: 2 to 4 s each on 4 vCPUs (AMD EPYC), summing to 27 s.", "Its runs, timed or not, include those on the perfect crystal, and any on an element, but not those behind its hull of competing phases."]}}